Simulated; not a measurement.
{"formula": "Bi3AsS6", "space_group": "P2_1/m", "property": "phonon spectrum", "method": {"name": "harmonic phonons by finite displacements in r²SCAN+rVV10", "program": "Our DFT code for the forces and phonopy 4.13 for the interpolation, with our own scripts for the force constants and sums", "known_error": "In our tests of r²SCAN, 11 of 136 crystals with a measured structure had an imaginary mode, and in 7 crystals whose lowest mode was at 20i to 73i cm⁻¹, VASP's lay within 9 cm⁻¹ of it."}, "notes": ["The force constants are from frozen waves at 10 distinct wavevectors, on a superlattice that is at least 15 Å across.", "The LO–TO splitting is from Born charges and ε∞ found by perturbation theory in our DFT code with r²SCAN.", "The optical frequencies at Γ are without the shift of the longitudinal modes.", "The zone's boundary is listed only where a wave doubles the cell.", "The dispersion's lines are in the reciprocal axes of the conventional cell, and run from Γ up to the wave that doubles the primitive cell. A point with * is interpolated, which is least sure for the lowest branches, and can make a real mode imaginary. At ζ = 0 the longitudinal modes have their shift for that direction.", "A negative frequency is an imaginary one.", "Wavevectors q are in the reciprocal axes of the conventional cell.", "The vibrations are calculated without spin–orbit coupling, which can shift them with such heavy atoms.", "The remaining notes are on the crystal's structure and ground state.", "The ground state's two gaps alone don't show whether spin–orbit coupling has inverted the bands.", "Without spin–orbit coupling, the gap in r²SCAN+rVV10 of a compound of Pb, Bi or Po can be far wider than the real one, as it is in PbTe and Bi₂Te₃."], "caution": "Some of these results are doubtful; see the notes after them.", "values": {"has_imaginary_modes": true, "most_imaginary_frequency_cm-1": -67, "most_imaginary_at": "q = (0, 0, 1/2)", "highest_frequency_cm-1": 366, "optical_frequencies_at_gamma_cm-1": [-66, -43, 6, 30, 31, 36, 40, 41, 45, 46, 52, 55, 58, 59, 71, 78, 84, 91, 95, 97, 104, 108, 113, 129, 131, 134, 145, 150, 151, 165, 181, 184, 186, 195, 204, 207, 210, 213, 214, 215, 219, 222, 224, 233, 243, 248, 251, 254, 268, 271, 272, 277, 281, 285, 289, 356, 360], "highest_longitudinal_frequency_at_gamma_cm-1": 366, "frequencies_at_zone_boundary_cm-1": {"q = (0, 0, 1/2)": [-67, -43, -6, 4, 22, 24, 26, 30, 36, 36, 42, 45, 49, 52, 52, 55, 61, 68, 81, 86, 88, 99, 99, 107, 108, 117, 123, 130, 138, 145, 151, 151, 166, 185, 185, 196, 203, 204, 204, 206, 214, 214, 217, 218, 223, 234, 237, 243, 252, 256, 256, 270, 270, 274, 281, 282, 285, 293, 357, 361], "q = (1/2, 0, 0)": [-52, -44, 14, 18, 18, 22, 24, 28, 36, 40, 42, 46, 47, 52, 55, 55, 65, 76, 82, 84, 87, 92, 101, 101, 104, 110, 120, 127, 133, 144, 156, 169, 181, 182, 184, 192, 196, 200, 206, 211, 213, 214, 214, 218, 219, 236, 240, 248, 255, 259, 259, 263, 270, 278, 280, 281, 283, 291, 356, 363], "q = (1/2, 0, 1/2)": [-52, -43, 16, 19, 21, 22, 24, 31, 37, 40, 41, 44, 46, 52, 52, 55, 67, 78, 81, 82, 90, 98, 100, 100, 104, 107, 114, 127, 132, 144, 151, 167, 173, 178, 185, 196, 202, 204, 207, 207, 213, 215, 217, 218, 222, 230, 235, 247, 251, 260, 263, 265, 268, 273, 280, 281, 285, 292, 355, 366], "q = (1/2, 1/2, 0)": [38, 38, 42, 42, 46, 46, 52, 52, 60, 60, 67, 67, 81, 81, 85, 85, 93, 93, 105, 105, 107, 107, 117, 117, 122, 122, 128, 128, 134, 134, 158, 158, 167, 167, 190, 190, 196, 196, 209, 209, 210, 210, 221, 221, 227, 227, 236, 236, 242, 242, 242, 242, 250, 250, 262, 262, 278, 278, 350, 350], "q = (0, 1/2, 1/2)": [38, 38, 42, 42, 46, 46, 53, 53, 60, 60, 67, 67, 81, 81, 85, 85, 96, 96, 105, 105, 107, 107, 117, 117, 126, 126, 133, 133, 138, 138, 156, 156, 169, 169, 179, 179, 195, 195, 207, 207, 215, 215, 221, 221, 227, 227, 232, 232, 243, 243, 244, 244, 247, 247, 263, 263, 278, 278, 351, 351], "q = (1/2, 1/2, 1/2)": [38, 38, 40, 40, 46, 46, 52, 52, 58, 58, 69, 69, 80, 80, 87, 87, 93, 93, 103, 103, 109, 109, 117, 117, 123, 123, 124, 124, 134, 134, 156, 156, 171, 171, 193, 193, 196, 196, 207, 207, 211, 211, 218, 218, 227, 227, 234, 234, 240, 240, 244, 244, 251, 251, 262, 262, 278, 278, 350, 350], "q = (0, 1/2, 0)": [38, 38, 42, 42, 46, 46, 54, 54, 58, 58, 70, 70, 81, 81, 86, 86, 95, 95, 103, 103, 110, 110, 117, 117, 122, 122, 132, 132, 136, 136, 155, 155, 164, 164, 184, 184, 198, 198, 210, 210, 214, 214, 221, 221, 227, 227, 233, 233, 243, 243, 244, 244, 249, 249, 261, 261, 278, 278, 351, 351]}, "dispersion_cm-1": {"(ζ, 0, 0)": {"ζ = 0": [-66, -43, 0, 0, 0, 6, 30, 31, 39, 40, 41, 45, 46, 52, 55, 59, 59, 71, 79, 83, 91, 96, 97, 105, 108, 113, 129, 131, 134, 148, 151, 165, 175, 184, 186, 195, 198, 204, 207, 210, 214, 214, 215, 219, 224, 233, 243, 247, 251, 254, 263, 268, 271, 275, 277, 281, 285, 291, 356, 363], "ζ = 1/4*": [-60, -43, 9, 10, 14, 22, 26, 28, 32, 42, 42, 45, 46, 52, 55, 59, 63, 76, 79, 81, 86, 92, 103, 104, 109, 116, 116, 128, 136, 144, 155, 167, 178, 182, 185, 196, 197, 203, 206, 209, 213, 214, 216, 218, 221, 235, 241, 248, 252, 256, 262, 266, 270, 277, 279, 281, 285, 291, 356, 363], "ζ = 1/2": [-52, -44, 14, 18, 18, 22, 24, 28, 36, 40, 42, 46, 47, 52, 55, 55, 65, 76, 82, 84, 87, 92, 101, 101, 104, 110, 120, 127, 133, 144, 156, 169, 181, 182, 184, 192, 196, 200, 206, 211, 213, 214, 214, 218, 219, 236, 240, 248, 255, 259, 259, 263, 270, 278, 280, 281, 283, 291, 356, 363]}, "(0, ζ, 0)": {"ζ = 0": [-43, -2, 0, 0, 0, 30, 31, 36, 40, 41, 44, 46, 48, 52, 55, 59, 59, 78, 83, 91, 95, 97, 104, 108, 113, 117, 131, 134, 145, 150, 151, 163, 181, 184, 186, 192, 202, 204, 207, 213, 214, 215, 219, 222, 224, 233, 243, 248, 251, 254, 255, 268, 271, 272, 277, 281, 285, 289, 356, 360], "ζ = 1/4*": [15, 33, 34, 37, 41, 43, 44, 48, 49, 58, 59, 62, 65, 70, 74, 80, 80, 84, 88, 91, 94, 98, 102, 107, 109, 114, 120, 134, 144, 147, 149, 167, 167, 172, 185, 188, 192, 206, 208, 212, 214, 218, 219, 223, 233, 237, 238, 243, 244, 249, 250, 254, 256, 260, 265, 272, 278, 281, 353, 354], "ζ = 1/2": [38, 38, 42, 42, 46, 46, 54, 54, 58, 58, 70, 70, 81, 81, 86, 86, 95, 95, 103, 103, 110, 110, 117, 117, 122, 122, 132, 132, 136, 136, 155, 155, 164, 164, 184, 184, 198, 198, 210, 210, 214, 214, 221, 221, 227, 227, 233, 233, 243, 243, 244, 244, 249, 249, 261, 261, 278, 278, 351, 351]}, "(0, 0, ζ)": {"ζ = 0": [-66, -43, 0, 0, 0, 6, 31, 31, 38, 40, 41, 45, 46, 52, 55, 59, 62, 71, 83, 84, 91, 97, 97, 104, 108, 113, 129, 131, 134, 145, 151, 154, 165, 184, 186, 195, 204, 207, 207, 210, 214, 215, 218, 219, 224, 230, 237, 243, 249, 254, 256, 268, 271, 275, 281, 282, 285, 292, 356, 361], "ζ = 1/4*": [-67, -43, -4, 5, 13, 19, 29, 31, 33, 39, 43, 45, 46, 52, 55, 57, 60, 69, 81, 85, 91, 94, 100, 105, 109, 115, 125, 130, 137, 146, 150, 153, 165, 184, 185, 195, 204, 205, 207, 209, 212, 214, 218, 218, 223, 232, 237, 242, 252, 255, 256, 269, 271, 275, 281, 282, 285, 293, 356, 361], "ζ = 1/2": [-67, -43, -6, 4, 22, 24, 26, 30, 36, 36, 42, 45, 49, 52, 52, 55, 61, 68, 81, 86, 88, 99, 99, 107, 108, 117, 123, 130, 138, 145, 151, 151, 166, 185, 185, 196, 203, 204, 204, 206, 214, 214, 217, 218, 223, 234, 237, 243, 252, 256, 256, 270, 270, 274, 281, 282, 285, 293, 357, 361]}}, "density_of_states": {"bin_width_cm-1": 20, "percent_of_modes": [1, 7, 11, 7, 9, 7, 5, 5, 4, 5, 10, 7, 9, 7, 2, 0, 0, 3, 0], "percent_imaginary": 0.6}, "mean_frequency_cm-1": null, "zero_point_energy_meV_per_atom": null, "vibrational_entropy_J_per_K_mol_atoms": null, "isochoric_heat_capacity_J_per_K_mol_atoms": null}, "structure": {"cell": {"a": 11.838, "b": 3.875, "c": 11.789, "beta": 108.04}, "sites": [["Bi", "2e", 0.0411, 0.25, 0.3344], ["Bi", "2e", 0.4315, 0.25, 0.8499], ["Bi", "2e", 0.6553, 0.25, 0.5718], ["As", "2e", 0.8092, 0.25, 0.0406], ["S", "2e", 0.0577, 0.25, 0.8986], ["S", "2e", 0.2282, 0.25, 0.2622], ["S", "2e", 0.3945, 0.25, 0.0667], ["S", "2e", 0.4352, 0.25, 0.6079], ["S", "2e", 0.7528, 0.25, 0.2061], ["S", "2e", 0.8723, 0.25, 0.5096]], "relaxed_in": "r²SCAN+rVV10", "starting_structure": "a calculated one from the Alexandria database"}, "ground_state": {"method": "r²SCAN+rVV10", "program": "our DFT code", "energy_above_hull_meV_per_atom": 71, "magnetic_order": "none"}, "notes_on_the_results": {"notes": ["There are imaginary modes at 4 of the 10 wavevectors that were calculated. The lowest calculated mode is 67i cm⁻¹ at q = (0, 0, 1/2). It has 57% of its kinetic energy on As and 42% on S, and moves the atoms mostly along b. So the crystal would distort at 0 K, unless zero-point motion prevents it. Heat can make such a structure stable, which harmonic phonons can't show.", "The sums over the modes don't count as values, since they need every mode to be real. With every imaginary mode, which is 0.6% of all, taken as a real one of the same size, the sums over the zone give a mean frequency of 155 cm⁻¹, a zero-point energy of 28.8 meV per atom, and at 298 K an entropy of 38.5 and a heat capacity of 23.5 J/(K·mol of atoms). The lowest gap in the spectrum runs from 293 to 350 cm⁻¹."]}, "run_times": {"this_property": ["Our DFT code, r²SCAN+rVV10 single point, 161 runs: from 28 s (20 atoms, 128 k-points) to 5.5 min (40 atoms, 64 k-points) on 16 vCPUs, summing to 5.6 h.", "Our DFT code, r²SCAN+rVV10 single point, 60 runs (80 atoms, 32 k-points): 2.6 to 8.7 min each on 16 vCPUs, summing to 5.6 h.", "Our DFT code, r²SCAN DFPT permittivity and Born charges with their ground state (20 atoms, 48 k-points, 144-point k-mesh for the density and further k-points of its own for the field's response): 2.7 min on 16 vCPUs (AMD EPYC).", "phonopy, phonon spectrum and thermal properties from given force constants (20 atoms): 4 s on 4 vCPUs (AMD EPYC).", "phonopy, phonon density of states from given force constants (20 atoms): 2 s on 4 vCPUs (AMD EPYC).", "phonopy, phonon dispersion from given force constants (20 atoms): 1 s on 4 vCPUs (AMD EPYC).", "Together these used 180 vCPU-hours."]}}